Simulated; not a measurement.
{"formula": "InF3", "space_group": "R-3c", "property": "point defect", "of": {"defect": "Al on In's site"}, "method": {"name": "HSE06 supercell at one k-point, with the atoms held where r²SCAN left them after a search in PBEsol, and corrected for its size", "program": "VASP 6.6.1, with our DFT code for the band gap and the permittivities, and pydefect 0.10.1 for the correction", "known_error": "This sort of defect wasn't checked systematically, but donors' levels deeper than 0.1 eV were 0.3 eV from measured ones on average, and anion vacancies' 0.5 eV; it binds localised holes less deeply than our study in r²SCAN, by up to 2 eV in the widest gaps."}, "notes": ["Charges from +2 to −2 were calculated, in a supercell of 64 atoms whose images lie 10.6 Å apart. There, at one mean-value k-point, away from Γ, VASP relaxed 16 defect structures with PBEsol, and then, with r²SCAN, the best at each charge that the defect held. A relaxation stops, often at its first step in the second functional, once it is predicted to gain under 4 meV more in the first or 8 meV in the second, and that gain is counted. One that runs out of steps may have up to 50 meV left. The size correction (after Kumagai and Oba) uses a static permittivity of 5.8 to 6.5 by axis.", "An electron that might trap itself beside it wasn't sought.", "The remaining notes are on the crystal's structure and ground state.", "The gap of a halide in r²SCAN is typically 25 to 35% too narrow, by our tests."], "caution": "Some of these results are doubtful; see the notes after them.", "values": {"stable_charges": null, "transition_levels": null}, "structure": {"cell": {"a": 5.294, "c": 14.604}, "sites": [["In", "6b", 0, 0, 0], ["F", "18e", 0.3667, 0, 0.25]], "relaxed_in": "r²SCAN", "starting_structure": "a measured one from the Crystallography Open Database"}, "ground_state": {"method": "r²SCAN", "program": "our DFT code", "energy_above_hull_meV_per_atom": 0, "magnetic_order": "none"}, "notes_on_the_results": {"notes": ["VASP then ran HSE06 on two of the defect's structures and on the perfect cell, with the atoms held. Those are the states that were stable in r²SCAN or might become so, and the hybrid hasn't tested any other charge. The valence-band top is the perfect cell's highest level, moved by r²SCAN's step from its k-point to the true top, and the gap of 6.5 eV is HSE06's by our DFT code.", "Its levels in HSE06 aren't settled, since the study in r²SCAN, with self-interaction taken out, traps a hole on it, and the hybrid binds it less than that study does, and by under 0.6 eV if at all, on a structure from that study.", "Counting from the valence-band top, the study from r²SCAN's energies, in the same gap, has (+1/0) at 2.00 eV. That study's energy at a charge of +1 isn't plain r²SCAN's, whose self-interaction tends to spread a carrier. The trapped hole's energy is taken from its orbital, as calculated in the same structure without that carrier.", "These further numbers aren't settled. By HSE06's own states, at +1 and 0, (+1/0) lies 0.14 eV above the valence-band top."]}, "run_times": {"this_property": ["Our DFT code, r²SCAN single point (8 atoms, 108 k-points): 9 s on 4 vCPUs (Intel Xeon Platinum 8375C).", "Our DFT code, HSE06 single point with band energies (8 atoms, 50 k-points, bands at 2 k-points): 12 s on 16 vCPUs (AMD EPYC).", "Our DFT code, r²SCAN single point with band energies (8 atoms, 196 k-points, bands at 4 k-points): 7 s on 4 vCPUs (AMD EPYC).", "Our DFT code, r²SCAN DFPT Γ-point phonons, permittivity and Born charges with their ground state (8 atoms, 108 k-points, further k-points of its own for the field's response): 16 s on 16 vCPUs (AMD EPYC).", "pydefect, finite-size charge corrections, 19 runs: 2 to 3 s each on 4 vCPUs, summing to 49 s.", "Its runs, timed or not, include those on the perfect crystal, and the semilocal search for the defect's structures."]}}